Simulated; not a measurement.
{"formula": "CrTi3(PO4)6", "space_group": "R3", "property": "effective masses", "method": {"name": "r²SCAN without spin–orbit coupling or phonons, as the bare bands' conductivity masses, averaged over each edge's carriers at 300 K", "program": "The DFT code and BoltzTraP2 26.3.1"}, "notes": ["A carrier's mass is the harmonic mean over directions.", "The distance to the next band is the least at one k-point, among the states within 0.1 eV of the edge.", "A density-of-states mass gives the effective density of states at 300 K, and can lie under the conductivity mass where a band isn't parabolic.", "Coordinates of k are in the reciprocal axes of the conventional cell."], "caution": "Some of these results are doubtful; see the notes after them.", "structure": {"cell": {"a": 8.424, "c": 21.618}, "sites": [["Cr", "3a", 0, 0, -0.0013], ["Ti", "3a", 0, 0, 0.2172], ["Ti", "3a", 0, 0, 0.4985], ["Ti", "3a", 0, 0, 0.7212], ["P", "9b", 0.0016, 0.2806, 0.1087], ["P", "9b", 0.0096, 0.7247, 0.6086], ["O", "9b", 0.0458, 0.8344, 0.2654], ["O", "9b", 0.0094, 0.183, 0.0486], ["O", "9b", -0.0039, 0.1869, 0.7684], ["O", "9b", 0.0659, 0.8527, 0.5533], ["O", "9b", 0.1465, 0.6664, 0.3346], ["O", "9b", 0.1816, 0.463, 0.8301], ["O", "9b", 0.1905, 0.4507, 0.1168], ["O", "9b", 0.1651, 0.6752, 0.6178]], "relaxed_in": "r²SCAN", "starting_structure": "a calculated one from the Materials Project"}, "values": {"electron_mass_mₑ": 30, "electron_masses_by_direction_mₑ": {"in the ab plane": 31, "along c": 28}, "electron_density_of_states_mass_mₑ": 10, "effective_density_of_conduction_states_at_300_K_per_cm3": 8.5e+20, "conduction_bottom_at": "zone-boundary point k = (0, 0, 1.5)", "distance_to_the_next_conduction_band_eV": 0.01, "hole_mass_mₑ": 8.4, "hole_masses_by_direction_mₑ": {"in the ab plane": 12, "along c": 5.4}, "hole_density_of_states_mass_mₑ": 15, "effective_density_of_valence_states_at_300_K_per_cm3": 1.5e+21, "valence_top_at": "near k = (0.04, 0.21, 0.33)", "distance_to_the_next_valence_band_eV": 0.0}, "ground_state": {"method": "r²SCAN", "program": "dft", "energy_above_hull_meV_per_atom": 63, "magnetic_order": "none"}, "notes_on_the_results": {"notes": ["The gap of these bands, 0.72 eV, is well under HSE06's with spin–orbit coupling, 1.39, but HSE06 can overstate the gaps of such compounds, so either may be the nearer.", "The remaining notes are on the crystal's structure and ground state.", "At its size, the gap in r²SCAN is typically 20 to 40% too narrow, by our tests, and can be under half the real one."], "on_the_method": {"known_error": "We have no test on bands as narrow as its electrons' and holes', whose masses depend strongly on the functional, and whose real carriers often hop as small polarons."}}, "run_times": {"this_property": ["r²SCAN single point with band energies, 6 runs (34 atoms, 4×4×4 k-mesh): from 10 s (bands at 1 k-point) to 77 s (bands at 320 k-points) on 16 vCPUs (AMD EPYC), summing to 4.6 min.", "BoltzTraP2, band interpolation and Boltzmann transport (34 atoms, 10 bands, 292 irreducible k-points): 4 s on 4 vCPUs (AMD EPYC).", "Together these used 74 vCPU-minutes."]}}